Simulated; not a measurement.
{"formula": "SrCaSn2Cl8", "space_group": "P-1", "property": "relaxed structure and formation energy", "method": {"name": "r²SCAN+rVV10", "program": "dft"}, "notes": ["The values with spin–orbit coupling rest on a further run, with no atom moved. All the others leave it out.", "The hull is built from a list of measured and predicted phases of these elements, in the same method. Most of those were relaxed by a learned potential and then loosely by DFT, which in a few left the potential's cell as it was.", "A label such as Cl1 counts that element's sites, in the structure's order.", "The formation energy is relative to fcc Sr (ferromagnetic in r²SCAN+rVV10, unlike the real metal; the moments lower that metal by about 8 meV per Sr atom), fcc Ca, grey Sn and Cl₂ molecules.", "Our list of phases has no other structure of this formula, so none was compared.", "The gap of a halide in r²SCAN+rVV10 is typically 25 to 35% too narrow, by our tests."], "values": {"formation_energy_eV_per_atom": -1.991, "energy_above_hull_meV_per_atom": 58, "cohesive_energy_eV_per_atom": 3.79, "band_gap_eV": 3.7, "gap_is_direct": false, "least_direct_gap_eV": 3.88, "density_g_per_cm3": 3.05, "volume_Å3_per_atom": 29.41, "magnetic_order": "none", "formation_energy_with_spin_orbit_eV_per_atom": -1.985, "band_gap_with_spin_orbit_eV": 3.64, "least_direct_gap_with_spin_orbit_eV": 3.82, "dimensions_of_bonding": 3, "is_polar": false, "nearest_neighbours_Å": {"Sn–Cl": 2.62, "Ca–Cl": 2.74, "Sr–Cl": 2.87}, "neighbours": {"Sr": "6 Cl (2 at 2.87, 2 at 2.91 and 2 at 2.92 Å) [SrCl₆ octahedron, angles 74 to 106°]", "Ca": "6 Cl (2 at 2.74, 2 at 2.75 and 2 at 2.76 Å) [CaCl₆ octahedron, angles 79 to 101°]", "Sn": "6 Cl at 2.62 to 3.11 Å [SnCl₆ octahedron, uneven bonds, angles 76 to 114°]", "Cl1 and Cl2": "1 Ca at 2.75 to 2.76 Å, 1 Sn at 2.83 Å and 1 Sr at 2.91 to 2.92 Å", "Cl3": "2 Sn at 2.62 and 3.10 Å and 1 Ca at 2.74 Å", "Cl4": "2 Sn at 2.62 and 3.11 Å and 1 Sr at 2.87 Å"}, "lowest_mixture_of_other_formulas": [{"formula": "SrSn2Cl6", "space_group": "Cc", "share_of_atoms": 0.75, "formation_energy_eV_per_atom": -1.795, "structure_is_from": "our own calculations"}, {"formula": "CaCl2", "space_group": "Pbca", "share_of_atoms": 0.25, "formation_energy_eV_per_atom": -2.808, "structure_is_by_analogy": true}], "energy_above_that_mixture_meV_per_atom": 58}, "structure": {"cell": {"a": 5.989, "b": 6.671, "c": 8.835, "alpha": 90.57, "beta": 90.53, "gamma": 90.25}, "sites": [["Sr", "1a", 0, 0, 0], ["Ca", "1b", 0, 0, 0.5], ["Sn", "2i", 0.5249, 0.5041, 0.2558], ["Cl", "2i", 0.2072, 0.19, 0.2641], ["Cl", "2i", 0.2703, 0.1128, 0.7412], ["Cl", "2i", 0.2549, 0.6654, 0.4541], ["Cl", "2i", 0.2614, 0.6464, 0.0442]], "relaxed_in": "r²SCAN+rVV10", "before_relaxation": {"source": "a calculated one from the Alexandria database", "space_group": "P-1", "cell": {"a": 6.471, "b": 6.739, "c": 8.807, "alpha": 90.25, "beta": 90.01, "gamma": 90.74}, "sites": [["Sr", "1a", 0, 0, 0], ["Ca", "1b", 0, 0, 0.5], ["Sn", "2i", 0.4968, 0.5087, 0.2557], ["Cl", "2i", 0.2025, 0.1861, 0.2618], ["Cl", "2i", 0.2393, 0.1436, 0.7393], ["Cl", "2i", 0.2662, 0.6787, 0.4723], ["Cl", "2i", 0.2773, 0.6643, 0.027]]}}, "notes_on_the_results": {"notes": ["DFT reaches this structure both by itself and after a learned potential has taken the relaxation's first steps. No distortion of lower symmetry was looked for, except any that an order of spins or orbitals brings, so the crystal may be unstable against one.", "Through its 6 Cl, Sr shares edges with 2 Ca, and corners with 8 Sn. Through its 6 Cl, Ca shares edges with 2 Sr, and corners with 8 Sn. Through its 6 Cl, Sn shares edges with 2 Sn, and corners with 4 Sr and 4 Ca.", "The CaCl₂ in the mixture lies 10 meV per atom below a measured form, which is in space group Pnnm (COD 1011280).", "No moments survive from a start with parallel spins.", "The band gap is indirect, from the zone-boundary point k = (0, 0.5, −0.5) to the zone-boundary point k = (0, 0.5, 0). The least direct gap lies at the zone-boundary point k = (0, 0.5, 0). Here k is in the reciprocal axes of the conventional cell."], "on_the_method": {"known_error": "On compounds with a large volume per atom in our tests, it missed measured formation enthalpies by 0.06 eV per atom and volumes by 1.7% on average. Its competing phases and elements may have used any of our builds. Put on one zero, their energies agreed within 0.13 meV per atom in nine of ten, but about one magnetic run in fifty ended in another state."}}, "run_times": {"relaxation_and_ground_state": ["The learned potential PET-MAD, first guess at the structure, which DFT may not use (12 atoms): 9 s on 4 vCPUs (AMD EPYC).", "r²SCAN+rVV10 single point, 3 runs (12 atoms): from 10 s (24 k-points, spin-polarised) to 11 s (120 k-points) on 16 vCPUs (Intel Xeon), summing to 32 s.", "r²SCAN+rVV10 single point (12 atoms, 24 k-points): 9 s on 4 vCPUs (Intel Xeon).", "r²SCAN+rVV10 relaxation, 3 runs (12 atoms): from 9 s (3×3×3 k-mesh, 6 steps) to 12 s (24 k-points, 7 steps) on 16 vCPUs (Intel Xeon), summing to 31 s.", "r²SCAN+rVV10 single point with band energies, 2 runs (12 atoms, 24 k-points): 10 s (bands at 107 k-points) and 14 s (bands at 67 k-points) on 16 vCPUs (Intel Xeon).", "r²SCAN+rVV10+SOC single point with band energies (12 atoms, 24 k-points, bands at 14 k-points): 14 s on 16 vCPUs (Intel Xeon).", "Together these used 28 vCPU-minutes."]}}